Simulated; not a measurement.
{"material": "I4/mcm Co₂B(211) on Pm-3m LaZn(100)", "family": "joints between two conductors", "design": {"substrate": "LaZn", "film": "Co2B", "fit": 1}, "method": "One abrupt interface between two stoichiometric slabs in vacuum, at 0 K, with the film strained to the substrate. Indices are on the axes of each space group's standard setting. Each crystal was relaxed beforehand in r²SCAN+rVV10 in VASP. The learned potential PET-MAD ranked its faces and endings, and with D3 chose the arrangement, and but for magnetic metals and some other magnets set the film's thinning and inner displacements and each slab's far face, which DFT holds as they are. r²SCAN+rVV10 in our DFT code (PAW, 480 eV, dipole correction) relaxed up to 6 Å on each side of the interface, and the same atoms of each slab alone, for up to three pairs of endings. The values are those of the pair with the highest work of separation less the cost of its two cuts, which is the potential's less what the bare slabs gain in DFT.", "check_against_measurements": {"summary": "The works were compared with published values for 30 pairs. The 6 pairs of solid elements, whose values rest on estimated surface energies, were 0.27 J/m² off (root mean square), but the 24 of a metal on a carbide, nitride or boride, mostly measured as liquid drops and then raised by 28% (the median by which the solid metals' calculated surface energies exceed their liquids' measured surface tensions), were 1.3 J/m² too high on average, and their differences hardly beat predicting none (1.15 against 1.26 J/m²). The work functions of 41 faces, nearly all of elements, were 0.31 eV off, and 0.11 eV too low on average. Works between other compounds, and the distance, are unchecked. About a fifth of the library was added after this comparison: most of its magnets, ordered alloys and semimetals, every crystal of over 24 atoms, and those with Pr, Nd or a noble gas.", "properties": {"work of separation": {"bar": "missed, with an error in a change of 1.18 J/m², against a bar of 0.45 and 1.44 for predicting no change", "least_change_taken_as_resolved": "1.45 J/m²"}, "contact potential": {"bar": "missed, with an error in a change of 0.41 eV, against a bar of 0.30 and 0.82 for predicting no change", "least_change_taken_as_resolved": "0.45 eV"}}}, "warnings": ["Nothing tests how far the two crystals would react in time, or whether this interface could be grown. Other faces, endings or oxygen contents can give very different values."], "substrate": {"formula": "LaZn", "space_group": "Pm-3m", "lattice_lengths_A": [3.736, 3.736, 3.736], "face": "(100)", "cells_in_the_ending": 1, "outer_planes_before_relaxing": "Zn, La at 1.9 Å", "on_the_relaxed_bare_face": "each element's outermost atom lies at a depth of 0.0 Å for Zn and 1.3 Å for La", "bare_work_function_eV": 4.06}, "film": {"formula": "Co2B", "space_group": "I4/mcm", "lattice_lengths_A": [4.914, 4.914, 4.244], "face": "(211)", "cells_in_the_ending": 1, "outer_planes_before_relaxing": "CoB, Co₂ at 0.5 Å, CoB at 0.9 Å, CoB at 2.0 Å", "on_the_relaxed_bare_face": "each element's outermost atom lies at a depth of 0.0 Å for B and 0.2 Å for Co", "note": "The lattice lengths are the unstrained crystal's, and the bare levels the strained film's.", "bare_work_function_eV": 4.93}, "fit": "2 cells of Co₂B(211) on 4 of LaZn(100), with [11-3] along [010], in 55.8 Å² and 104 atoms; the film is strained by +3.8% and +2.4% in the plane and −3.4% along its normal", "values": {"work_of_separation_J_per_m2": 3.5, "shortest_distance_across_A": 2.24, "contact_potential_eV": 0.87}, "standard_errors": {}, "definitions": {"work_of_separation_J_per_m2": "The energy to part the interface into two relaxed slabs, with the film still strained.", "shortest_distance_across_A": "The shortest distance between an atom of the substrate and one of the film.", "contact_potential_eV": "The film's work function less the substrate's, on the bare faces that join."}, "search": ["the learned potential PET-MAD, with D3's dispersion, relaxed 32 placings of 2 pairs of endings, and has a work of separation of 3.82 J/m² for this one", "LaZn ends, before relaxing and in one cell of its face, in Zn, La at 1.9 Å", "Co₂B ends, before relaxing and in one cell of its face, in CoB, Co₂ at 0.5 Å, CoB at 0.9 Å, CoB at 2.0 Å", "the potential has no spin, and was given Ni in place of Co", "in the search, ferromagnetic Co₂B kept its bulk's structure throughout"], "other_endings": ["in the same DFT with LaZn ending in La, Zn at 1.9 Å, which ranks 0.34 J/m² behind: contact potential +2.00 eV and work of separation 3.22 J/m², with a bare work function of 2.93 eV for LaZn and Co–La nearest across (its joined cell's furthest atom, of La, moved 1.11 Å; less sure, for the start of a reaction or of mixing)"], "bonding": "shortest distance across 2.24 Å (B–Zn, the film's atom first); contacts within 1.17 times their covalent radii and 0.7 Å of both atoms' shortest: B–Zn 5.4 per nm² at 2.24–2.40 Å, Co–Zn 25.1 per nm² at 2.31–2.83 Å, B–La 5.4 per nm² at 2.82–3.00 Å, Co–La 7.2 per nm² at 2.88–3.12 Å", "structure": {"cell_A": [[-7.473, 0.0, 0.0], [-3.736, -7.473, 0.0], [0.0, 0.0, 38.4]], "symbols": "La Zn La Zn La Zn La Zn La Zn La Zn La Zn La Zn La Zn La Zn La Zn La Zn La Zn La Zn La Zn La Zn B Co Co Co Co B B Co Co Co Co B B Co Co Co Co B B Co Co Co Co B B Co Co Co Co B B Co Co Co Co B B Co Co Co Co B B Co Co Co Co B B Co Co Co Co B B Co Co Co Co B B Co Co Co Co B B Co Co Co Co B", "substrate_atoms": 32, "positions_from_the_learned_potential_A": [[-7.47, -3.75, 7.17], [-5.6, -1.87, 8.79], [-7.47, -3.74, 10.75], [-5.6, -1.87, 12.54], [-7.47, -3.74, 14.41], [-5.55, -1.54, 16.37], [-7.47, -3.67, 17.32], [-5.97, -2.48, 19.62], [-3.74, -3.75, 7.17], [-1.87, -1.87, 8.79], [-3.74, -3.74, 10.75], [-1.87, -1.87, 12.54], [-3.74, -3.74, 14.41], [-1.91, -1.46, 16.49], [-3.7, -3.81, 18.12], [-1.31, -2.12, 19.49], [-3.74, -0.01, 7.17], [-5.6, -5.61, 8.79], [-3.74, -0.0, 10.75], [-5.6, -5.6, 12.54], [-3.74, 0.0, 14.41], [-5.68, -5.98, 16.49], [-3.85, -0.4, 18.7], [-6.3, -5.33, 19.43], [-7.47, -0.01, 7.17], [-9.34, -5.61, 8.79], [-0.0, -0.0, 10.75], [-9.34, -5.6, 12.54], [0.0, 0.0, 14.41], [-9.3, -5.97, 16.47], [-3.79, -7.07, 18.71], [-8.81, -5.23, 19.46], [-8.17, -3.57, 31.23], [-4.43, -3.01, 31.08], [-1.91, -1.85, 30.77], [-6.91, -1.86, 30.75], [-2.53, -4.43, 30.44], [-0.65, -0.13, 30.29], [-6.21, -0.43, 29.35], [-8.07, -3.6, 29.2], [-5.56, -2.44, 28.89], [-3.08, -2.45, 28.87], [-8.04, -1.28, 28.56], [-2.43, -4.46, 28.41], [-7.98, -4.75, 27.46], [-4.24, -4.19, 27.31], [-1.73, -3.03, 27.0], [-6.72, -3.04, 26.98], [-9.81, -5.61, 26.68], [-7.94, -1.31, 26.52], [-6.02, -1.61, 25.58], [-7.88, -4.78, 25.43], [-10.97, -7.35, 25.12], [-2.89, -3.62, 25.1], [-7.85, -2.46, 24.79], [-9.71, -5.64, 24.64], [-2.19, -2.2, 23.7], [-5.92, -1.63, 23.54], [-9.01, -4.21, 23.24], [-0.93, -0.48, 23.22], [-4.02, -3.05, 22.91], [-7.75, -2.49, 22.75], [-5.83, -2.78, 21.81], [-2.09, -2.22, 21.66], [-7.05, -1.06, 21.35], [-2.7, -4.8, 21.33], [-7.66, -3.64, 21.02], [-3.92, -3.08, 20.87], [-6.3, -7.31, 31.23], [-10.03, -6.75, 31.08], [-7.52, -5.59, 30.77], [-5.04, -5.59, 30.75], [-4.4, -0.69, 30.44], [-6.26, -3.87, 30.29], [-4.34, -4.16, 29.35], [-6.2, -7.34, 29.2], [-3.69, -6.18, 28.89], [-8.68, -6.18, 28.87], [-6.17, -5.02, 28.56], [-4.29, -0.72, 28.41], [-2.38, -1.02, 27.46], [-6.11, -0.46, 27.31], [-7.33, -6.77, 27.0], [-4.85, -6.77, 26.98], [-4.21, -1.87, 26.68], [-6.07, -5.05, 26.52], [-4.15, -5.34, 25.58], [-2.28, -1.04, 25.43], [-5.37, -3.62, 25.12], [-8.5, -7.36, 25.1], [-5.98, -6.2, 24.79], [-4.11, -1.9, 24.64], [-7.8, -5.93, 23.7], [-4.05, -5.37, 23.54], [-3.41, -0.47, 23.24], [-6.53, -4.21, 23.22], [-9.62, -6.79, 22.91], [-5.88, -6.23, 22.75], [-3.97, -6.52, 21.81], [-7.69, -5.96, 21.66], [-5.18, -4.8, 21.35], [-4.57, -1.07, 21.33], [-5.79, -7.38, 21.02], [-9.52, -6.82, 20.87]], "relaxed_positions_A": [[-7.47, -3.75, 7.17], [-5.6, -1.87, 8.79], [-7.47, -3.74, 10.75], [-5.6, -1.87, 12.54], [-7.47, -3.74, 14.41], [-5.52, -1.53, 16.37], [-7.46, -3.67, 17.33], [-5.96, -2.53, 19.66], [-3.74, -3.75, 7.17], [-1.87, -1.87, 8.79], [-3.74, -3.74, 10.75], [-1.87, -1.87, 12.54], [-3.74, -3.74, 14.41], [-1.93, -1.47, 16.45], [-3.66, -3.79, 18.14], [-1.3, -2.14, 19.52], [-3.74, -0.01, 7.17], [-5.6, -5.61, 8.79], [-3.74, -0.0, 10.75], [-5.6, -5.6, 12.54], [-3.74, 0.0, 14.41], [-5.68, -6.0, 16.5], [-3.82, -0.4, 18.67], [-6.26, -5.32, 19.44], [-7.47, -0.01, 7.17], [-9.34, -5.61, 8.79], [-0.0, -0.0, 10.75], [-9.34, -5.6, 12.54], [0.0, 0.0, 14.41], [-9.28, -5.99, 16.48], [-3.78, -7.12, 18.71], [-8.8, -5.26, 19.45], [-8.16, -3.57, 31.29], [-4.42, -3.01, 31.14], [-1.9, -1.85, 30.83], [-6.9, -1.85, 30.81], [-2.52, -4.43, 30.5], [-0.64, -0.13, 30.35], [-6.2, -0.43, 29.41], [-8.06, -3.6, 29.25], [-5.55, -2.44, 28.95], [-3.07, -2.44, 28.93], [-8.03, -1.28, 28.62], [-2.41, -4.46, 28.47], [-7.97, -4.75, 27.52], [-4.23, -4.19, 27.37], [-1.72, -3.03, 27.06], [-6.71, -3.03, 27.04], [-9.8, -5.61, 26.74], [-7.93, -1.31, 26.58], [-6.01, -1.6, 25.64], [-7.88, -4.78, 25.46], [-10.95, -7.34, 25.15], [-2.9, -3.65, 25.14], [-7.86, -2.46, 24.82], [-9.69, -5.63, 24.66], [-2.21, -2.21, 23.74], [-5.93, -1.63, 23.59], [-9.0, -4.19, 23.22], [-0.94, -0.47, 23.23], [-4.06, -3.07, 22.97], [-7.72, -2.47, 22.73], [-5.89, -2.8, 21.88], [-2.2, -2.22, 21.67], [-7.08, -1.03, 21.32], [-2.75, -4.76, 21.3], [-7.69, -3.68, 21.08], [-4.01, -3.09, 20.95], [-6.29, -7.31, 31.29], [-10.02, -6.75, 31.14], [-7.51, -5.58, 30.83], [-5.03, -5.59, 30.81], [-4.38, -0.69, 30.5], [-6.24, -3.87, 30.35], [-4.33, -4.16, 29.41], [-6.19, -7.34, 29.25], [-3.68, -6.17, 28.95], [-8.67, -6.18, 28.93], [-6.16, -5.02, 28.62], [-4.28, -0.72, 28.47], [-2.37, -1.01, 27.52], [-6.1, -0.45, 27.37], [-7.32, -6.76, 27.06], [-4.84, -6.77, 27.04], [-4.2, -1.87, 26.74], [-6.06, -5.05, 26.58], [-4.14, -5.34, 25.64], [-2.27, -1.04, 25.46], [-5.34, -3.61, 25.16], [-8.5, -7.36, 25.14], [-5.97, -6.19, 24.83], [-4.09, -1.89, 24.67], [-7.78, -5.94, 23.69], [-4.04, -5.41, 23.54], [-3.39, -0.47, 23.24], [-6.56, -4.23, 23.26], [-9.61, -6.8, 22.95], [-5.91, -6.19, 22.77], [-3.85, -6.5, 21.64], [-7.69, -6.03, 21.59], [-5.14, -4.78, 21.39], [-4.62, -1.1, 21.35], [-5.77, -7.38, 21.09], [-9.56, -6.81, 20.94]], "largest_force_eV_per_A": 0.07}, "run_times": ["structure search with the learned potential PET-MAD and D3 (104 atoms): 150 s on 16 vCPUs (AMD EPYC).", "r²SCAN+rVV10 relaxation of a slab in our DFT code (104 atoms): 6,706 s on 16 vCPUs (Intel Xeon).", "r²SCAN+rVV10 relaxation of a slab in our DFT code, 3 runs (72 to 104 atoms): 649 to 3,065 s each on 16 vCPUs (Intel Xeon).", "r²SCAN+rVV10 single point of a slab in our DFT code, 2 runs (104 atoms): 958 to 1,864 s each on 60 vCPUs (Intel Xeon).", "r²SCAN+rVV10 relaxation of a slab in our DFT code, 2 runs (32 atoms): 180 to 283 s each on 16 vCPUs (Intel Xeon).", "r²SCAN+rVV10 single point of a slab in our DFT code, 2 runs (32 atoms): 218 to 234 s each on 16 vCPUs (Intel Xeon).", "r²SCAN+rVV10 single point of a slab in our DFT code (72 atoms): 672 s on 16 vCPUs (Intel Xeon)."]}